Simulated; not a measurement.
{"formula": "NaCo3(HPO4)2(PO4)", "space_group": "C2/c", "property": "magnetic ground state among collinear orders", "method": {"name": "r²SCAN+U (U = 2.3 eV on Co)", "program": "dft", "known_error": "On oxides and halides with a U in our tests, it told rightly whether a magnet has a net moment or is an antiferromagnet in 158 of 184, missed measured ordered moments by 0.3 μB on average, and gave an order to 10 of 11 that really have none. Its competing phases and elements may have used any of our builds. Put on one zero, their energies agreed within 0.13 meV per atom in nine of ten, but about one magnetic run in fifty ended in another state."}, "notes": ["The moments are spins alone, and a site's is that within a sphere whose radius is about 0.4 of its atom's shortest bond.", "A label such as Co1 counts that element's sites, in the structure's order.", "In our tests on oxides, the gap in r²SCAN with a U missed measured ones by 0.5 eV on average, and was about as often too wide as too narrow."], "caution": "Some of these results are doubtful; see the notes after them.", "structure": {"cell": {"a": 11.87, "b": 12.093, "c": 6.539, "beta": 114.03}, "sites": [["Na", "4e", 0, 0.0445, 0.25], ["Co", "4e", 0, 0.7199, 0.25], ["Co", "8f", 0.2113, 0.1614, 0.6255], ["H", "8f", 0.1186, 0.4927, 0.8132], ["P", "4e", 0, 0.3156, 0.25], ["P", "8f", 0.2163, 0.1118, 0.1093], ["O", "8f", 0.0349, 0.2412, 0.4609], ["O", "8f", 0.108, 0.3911, 0.2683], ["O", "8f", 0.1426, 0.409, 0.8469], ["O", "8f", 0.1532, -0.0005, 0.5957], ["O", "8f", 0.1553, 0.1743, 0.8876], ["O", "8f", 0.215, 0.1792, 0.3048]], "relaxed_in": "r²SCAN+U (U = 2.3 eV on Co)", "starting_structure": "a calculated one from the Materials Project"}, "values": {"magnetic_order": "antiferromagnetic", "kind_of_order_is_decided_in_this_method": false, "net_moment_μB_per_formula_unit": 0.0, "site_moments_μB": {"Co1": [2.67, -2.67], "Co2": [2.63, -2.63], "O1": [0.05, -0.05, 0.0], "O5": [0.04, -0.04, 0.0], "O6": [0.04, -0.04]}, "list_of_orders": [{"order": "the ground state's order (spins opposed in none of the Co2–Co2 pairs at 3.06 Å, half of the Co1–Co2 pairs at 3.27 Å, none of the Co2–Co2 pairs at 5.08 Å, all at 5.09 Å and all of the Co1–Co1 pairs at 5.54 Å)", "energy_meV_per_magnetic_atom": -1.7}, {"order": "spins opposed in none of the Co2–Co2 pairs at 3.06 Å, half of the Co1–Co2 pairs at 3.27 Å, none of the Co2–Co2 pairs at 5.08 Å, all at 5.09 Å and none of the Co1–Co1 pairs at 5.54 Å", "energy_meV_per_magnetic_atom": -1.6}, {"order": "spins opposed in none of the Co2–Co2 pairs at 3.06 Å, none of the Co1–Co2 pairs at 3.27 Å, none of the Co2–Co2 pairs at 5.08 Å, all at 5.09 Å and none of the Co1–Co1 pairs at 5.54 Å", "energy_meV_per_magnetic_atom": -1.3}, {"order": "spins opposed in all of the Co2–Co2 pairs at 3.06 Å, half of the Co1–Co2 pairs at 3.27 Å, all of the Co2–Co2 pairs at 5.08 Å, none at 5.09 Å and all of the Co1–Co1 pairs at 5.54 Å", "energy_meV_per_magnetic_atom": -0.3}, {"order": "parallel spins", "energy_meV_per_magnetic_atom": 0}]}, "ground_state": {"method": "r²SCAN+U", "program": "dft", "energy_above_hull_meV_per_atom": 0}, "notes_on_the_results": {"notes": ["By their coarse meshes of k-points, the list's energies can be several meV off.", "The magnetic order is undecided, since the lowest states are too close to rank with confidence. One of them has a net moment of 3.0 μB per formula unit, and the values are for another. Spins are parallel out to 3.06 Å, and opposed in half of the Co1–Co2 pairs at 3.27 Å and in half at 4.19 Å.", "This is the lowest state found from 19 collinear starts. The list's distances and energies, per Co, are from rougher runs with fewer k-points, on the structure relaxed from parallel spins. With the full k-points, and relaxed only where that promised a gain, this state lies 1.7 meV per Co below parallel spins. Relaxing this order promised next to no gain, so its structure is the one to which the parallel start relaxed. In the rougher runs, an opposed order at −0.6 meV per Co has a gap in r²SCAN+U that is 0.06 eV wider than parallel spins'. The list leaves out further states, from −0.6 up.", "The electrons with a U may settle in several states, and this is the lowest that a search found in this cell."]}}